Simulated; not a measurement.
{"formula": "Ti4NbPt5", "space_group": "P4/mmm", "property": "orbital make-up of the electronic states", "method": {"name": "r²SCAN, with Löwdin's projections of the states", "program": "our DFT code", "known_error": "In our tests on 61 crystals, our DFT code and VASP agreed within 0.05 eV on a centre and 1 point on a share nine times in ten, but another choice of orbitals often changes a share by 10 to 60% of itself, and typically moves a centre by 0.1 eV, or by 0.3 for an early metal's d and 0.7 for a metal's p."}, "notes": ["Our DFT code projects the states on free atoms' orbitals, made orthogonal by Löwdin's method, and our own script averages over energy, so counts and shares are approximate.", "A shell's centre is the mean energy of the middle 80% of its filled states, over all its element's atoms, and its marks are the means around their 10% and 90% points. Its count includes its share of the bonds, so a formally empty shell has one too.", "Energies are from the Fermi level, and states are counted down to −12 eV, or −17 for Ti 3d and Nb 4d. A shell may have gaps between its marks, so its centre is a mean and needn't be a level. Weight in a distant band can pull a mark far out, and the centre too.", "Densities of states are of both spins, and are converged to about 5%, except beside narrow peaks and in dips. Those at the Fermi level are averaged over about 0.1 eV, so beside a steep edge they take in its tail.", "The rest of the states lies in shells that aren't named, such as most elements' outer s, or in no orbital, as between the atoms. Most metals' empty p shells aren't projected on, so their neighbours' counts and shares take in part of that weight.", "These states are calculated without spin–orbit coupling, which would split Pt 5d.", "The remaining notes are on the crystal's structure and ground state.", "r²SCAN can give a metal moments that are too large, or that the real one lacks, and can choose the wrong order."], "caution": "The crystal's structure or ground state is in some doubt; see the notes after the results.", "structure": {"cell": {"a": 2.812, "c": 19.628}, "sites": [["Ti", "2g", 0, 0, 0.2032], ["Ti", "2g", 0, 0, 0.4011], ["Nb", "1a", 0, 0, 0], ["Pt", "1d", 0.5, 0.5, 0.5], ["Pt", "2h", 0.5, 0.5, 0.1046], ["Pt", "2h", 0.5, 0.5, 0.3026]], "relaxed_in": "r²SCAN", "starting_structure": "a calculated one from the Alexandria database"}, "values": {"filled_shells": {"Ti 3d": {"electrons_per_atom": 2.9, "centre_eV": -2.16, "lower_mark_eV": -5.5, "upper_mark_eV": -0.3}, "Nb 4d": {"electrons_per_atom": 4.2, "centre_eV": -2.56, "lower_mark_eV": -5.8, "upper_mark_eV": -0.5}, "Pt 5d": {"electrons_per_atom": 8.9, "centre_eV": -4.2, "lower_mark_eV": -5.8, "upper_mark_eV": -2.3}}, "states_at_the_fermi_level_per_eV_per_atom": 0.6, "mean_states_per_eV_per_atom_in_ranges_from_the_fermi_level": {"−1.5 to 0 eV": 0.76, "−0.3 to 0 eV": 0.65, "0 to 0.3 eV": 0.59, "0 to 1.5 eV": 0.95}, "shares_at_the_fermi_level_percent": {"Ti 3d": 54, "Pt 5d": 20, "Nb 4d": 14, "the rest": 12}, "states_at_the_fermi_level_per_eV_per_atom_of_its_element": {"Ti 3d": 0.81, "Nb 4d": 0.84, "Pt 5d": 0.24}}, "ground_state": {"method": "r²SCAN", "program": "our DFT code", "energy_above_hull_meV_per_atom": 14, "magnetic_order": "antiferromagnetic", "kind_of_order_is_decided_in_this_method": false}, "notes_on_the_results": {"notes": ["Within 1.5 eV of the Fermi level the density of states, per eV and atom and averaged over about 0.1 eV, is highest (1.38) at +1.15 eV. Within 1.5 eV of the Fermi level it is lowest (0.58) at +0.15 eV.", "The remaining notes are on the crystal's structure and ground state.", "The magnetic order is undecided, since the lowest states are too close to rank with confidence."]}, "run_times": {"this_property": ["Our DFT code, r²SCAN single point with density of states (10 atoms, 507 k-points, 2,116-point k-mesh for the density of states, spin-polarised): 1.8 min on 16 vCPUs (AMD EPYC)."]}}